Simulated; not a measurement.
{"compound": "C8H18Br4Si2", "formula": "C8H18Br4Si2", "g_per_mol": 490.0, "smiles": "CC(C)(C)[Si](Br)(Br)[Si](Br)(Br)C(C)(C)C", "crystal": "The start is a measured structure (at 293 K, Hinchley et al., 2001, doi:10.1039/b103315h; COD 7010760). As it's used here, it's in P-1 and is made of molecules, with 1 C8H18Br4Si2 in a primitive cell.", "method": "Plane-wave PAW DFT in VASP 6.6.1, at 520 eV, without spin–orbit coupling. rev-vdW-DF2 relaxed the crystal, with its cell and in its starting symmetry unless a mode at Γ proved clearly unstable, and the free molecule. r²SCAN-D4, r²SCAN+rVV10 and, in all but the dearest crystals, PBE0-D4 are single points on those structures. The compound is taken to stay this crystal and to evaporate whole: melting, other crystal forms, the loss of a ligand and decomposition weren't calculated, so a value doesn't show that it can be sublimed. Each molecule is in a cube that keeps it over 9 Å from its images, with a dipole correction. The crystal's k-mesh is 3×2×2 for its energies, in a primitive cell of 7.0×7.6×8.9 Å. PBE0's exact exchange is cut off at 7 Å in both phases. No larger or smaller molecule was tried in the vapour. Every method shares rev-vdW-DF2's harmonic vibrations. The crystal has no thermal expansion or disorder, which overstates the entropy of sublimation and the pressure. The gas is ideal, with one conformer and any mirror image. Above its melting point the real pressure is the liquid's, which is lower. The vibrations come from finite differences, of 0.007 Å in the gas and 0.015 Å in the crystal, in a cell of 128 atoms at one k-point, with Phonopy and no dipole–dipole correction. Imaginary modes count as real, and none as under 8 cm⁻¹. By our own approximation, each group that can turn has a weak further spring, so that its entropy tends to a free rotor's and doesn't grow without limit.", "known_errors": ["In a check against measurements, rev-vdW-DF2 met our marks for enthalpies and temperatures, but missed our mark for changes between like compounds. They're mostly halides, carbonyls, cyclopentadienyls and β-diketonates, with no amide or alkoxide. Some vibrations, single points and gases' shapes were redone after its first scores.", "On 69 measured crystals the enthalpy's mean error was 13% in rev-vdW-DF2, 13% in r²SCAN-D4, 19% in r²SCAN+rVV10 and 11% in PBE0-D4, with biases of +8%, +3%, +17% and +3%. Part of that is the measurements', as two of one compound differ by 13% on average, in the 39 that have several. In rev-vdW-DF2 the change between 92 like pairs was off by 14 kJ/mol (81% of its mean size), with the right sign in 40 of the 53 changes of 10 kJ/mol or more.", "On 29, the kelvins at which a measured pressure is reached were off by 8%, 12%, 8% and 12%, in that order of methods, and the pressures by a mean 1.0, 1.6, 1.0 and 1.7 powers of ten. For the 16 metal-organics, hypothetical packings included, log10 of the calculated pressure over the measured one averaged +1.2, +1.9, +0.1 and +2.4, and 9 M(acac)3's entropies of sublimation were 12 to 20% too high, which r²SCAN+rVV10's high enthalpies offset.", "Hypothetical packings were off by 24% in 25 enthalpies and 15% in 6 temperatures, in rev-vdW-DF2. The worst temperature, ZrBr4's, was off by -44%.", "A second DFT program, our DFT code, repeated 44 early crystals' static energies on the same structures. It differed by a mean 1.5% in r²SCAN+rVV10, but was always lower in rev-vdW-DF2: by 4 to 7% for compounds with carbon, and by up to 18% for halides.", "In small crystals, 680 eV (six tested) or finer grids (five) moved the static energies by 0.6% at most. Another 3 Å on the least vacuum and the mesh's least repeat (eleven) moved them by up to 0.3%, or 2% in SbI3. A larger cell for the vibrations moved six crystals' entropies by up to 1.6%, and their lowest optical modes by up to 7%, but in 39 whose first cell had forces of over 0.04 eV/Å it moved the entropy by up to 6%, and in 17 of those a low mode by 10 to 58%. ", "For a random 30 early molecules of over 35 atoms, a longer search of the gas's shapes, from another seed, gained at most 0.6 kJ/mol (0.3% of the static energy). "], "spin": {"net_unpaired_electrons": "0", "about": "No other spin of the crystal's own molecule was calculated."}, "sublimation": [{"change": "C8H18Br4Si2, crystal → C8H18Br4Si2, gas", "static_energy_kJ_per_mol": {"rev-vdW-DF2": 109.0, "r²SCAN-D4": 90.2, "r²SCAN+rVV10": 106.1, "PBE0-D4": 93.5, "range": "18.8 kJ/mol, 19% of their mean size"}, "enthalpy_at_298_K_kJ_per_mol": {"rev-vdW-DF2": 105.2, "r²SCAN-D4": 86.5, "r²SCAN+rVV10": 102.3, "PBE0-D4": 89.8, "range": "18.7 kJ/mol, 19% of their mean size"}, "entropy_at_298_K_and_1_bar_J_per_mol_K": 209, "zero_point_change_kJ_per_mol": -0.8}], "vapour_pressure_over_the_crystal": {"°C": [25, 75, 125, 175], "log10_Pa": {"r²SCAN-D4": [0.8, 3.0, 4.6, 5.8], "r²SCAN+rVV10": [-2.0, 0.6, 3.9], "PBE0-D4": [0.2, 4.1, 5.4]}, "K_at_which_it_is_133_Pa_(1_Torr)": {"rev-vdW-DF2": 399, "r²SCAN-D4": 327, "r²SCAN+rVV10": 388, "PBE0-D4": 340, "range": "72 K, 20% of their mean size"}}, "parts_of_the_first_static_energy_kJ_per_mol": {"parting_the_rigid_molecules_in_rev-vdW-DF2": 110.0, "their_relaxing_in_the_gas_in_rev-vdW-DF2": -1.1, "the_D4_term_of_r²SCAN-D4": 61.8, "the_D4_term_of_PBE0-D4": 106.1}, "in_rev-vdW-DF2": {"mean_bonds_Å": {"measured": {"Si–Br": 2.225, "Si–C": 1.897, "Si–Si": 2.356}, "relaxed_crystal": {"Si–Br": 2.259, "Si–C": 1.909, "Si–Si": 2.371}, "gas": {"Si–Br": 2.256, "Si–C": 1.913, "Si–Si": 2.374}}, "crystal": {"density_g_per_cm3": 2.057, "short_contacts_between_molecules_Å": {"H···H": 2.35, "Br···H": 3.01, "Br···C": 3.65}, "lowest_optical_modes_at_Γ_cm-1": "26 31 40 48 55 69 74 75 85 95 107 114", "space_group": "P-1", "hall_symbol": "-P 1", "cell_Å_and_degrees": [7.048, 7.604, 8.853, 96.754, 108.376, 113.719], "fractional_sites": "Br 0.2031 0.2800 0.1367; Br 0.8153 0.4819 0.2829; Si 0.5186 0.5282 0.1397; C 0.3654 0.8176 0.1619; C 0.7865 0.9460 0.2699; C 0.5697 0.7679 0.4301; C 0.5618 0.7782 0.2560; H 0.3909 0.9616 0.2314; H 0.2006 0.7002 0.1485; H 0.3568 0.8291 0.0372; H 0.7824 0.9638 0.1474; H 0.9313 0.9197 0.3308; H 0.8168 0.0890 0.3448; H 0.6082 0.9161 0.5016; H 0.7027 0.7318 0.4993; H 0.4072 0.6570 0.4262"}, "gas": {"C8H18Br4Si2": {"search": "The learned potential OrbMol-v2 relaxed 24 shaken starts, with any groups turned, and no other isomer tried. DFT relaxed the shape that it has in the crystal's start, and the potential's lowest. They ended within 0.3 kJ/mol.", "dipole_D": 0.0, "symmetry_within_0.3_Å": {"symmetry_number": 2}, "lowest_modes_cm-1": "9i 39 49 53 68 71 87 100 105 109 121 132", "structure_Å": "Br 0.088 2.243 -1.714; Br -2.286 -0.519 -1.575; Br -0.088 -2.243 1.714; Br 2.286 0.519 1.575; Si -0.871 0.731 -0.341; Si 0.871 -0.731 0.341; C -0.952 2.570 1.805; C -2.592 0.663 1.901; C -2.938 2.538 0.261; C 0.952 -2.570 -1.805; C 2.592 -0.663 -1.901; C 2.938 -2.538 -0.261; C -1.888 1.672 0.978; C 1.888 -1.672 -0.978; H -1.558 3.140 2.532; H -0.412 3.295 1.176; H -0.211 1.987 2.371; H -1.875 0.050 2.469; H -3.257 -0.014 1.343; H -3.210 1.218 2.628; H -3.525 3.082 1.021; H -3.637 1.931 -0.334; H -2.474 3.284 -0.402; H 1.558 -3.140 -2.532; H 0.412 -3.295 -1.176; H 0.211 -1.987 -2.371; H 1.875 -0.050 -2.469; H 3.257 0.014 -1.343; H 3.210 -1.218 -2.628; H 3.525 -3.082 -1.021; H 3.637 -1.931 0.334; H 2.474 -3.284 0.402"}}}, "doubts": ["Some of these results are doubtful; see the notes after them."], "notes_on_the_results": {"doubts": ["Free C8H18Br4Si2 has 1 mode under 15 cm⁻¹ in size. Unless it's only a group's turning, such a mode swings too far in the harmonic model, and each may overstate the pressure two to four times."]}, "run_times": ["r²SCAN single point on a molecule, to choose its spin, in VASP (32 atoms): 70 s on 16 vCPUs (AMD EPYC).", "rev-vdW-DF2 relaxation of a crystal and its cell in VASP (32 atoms): 113 s on 16 vCPUs (AMD EPYC).", "rev-vdW-DF2 force constants of a crystal by finite differences in VASP (128 atoms): 4,232 s on 16 vCPUs (Intel Xeon).", "phonons and free energies from the force constants, in Phonopy (32 atoms): 2 s on 4 vCPUs (AMD EPYC).", "single points on a crystal, up to r²SCAN+rVV10, in VASP (32 atoms): 99 s on 16 vCPUs (Intel Xeon).", "single points on a crystal, up to PBE0, in VASP (32 atoms): 712 s on 16 vCPUs (AMD EPYC).", "rev-vdW-DF2 single point on a molecule in its crystal's shape, in VASP (32 atoms): 105 s on 16 vCPUs (AMD EPYC).", "a search of a molecule's shapes, with the learned potential OrbMol-v2 (32 atoms): 24 s on 8 vCPUs (Intel Xeon).", "rev-vdW-DF2 relaxation of a molecule in VASP, 2 runs (32 atoms): 318 to 345 s each on 16 vCPUs (AMD EPYC).", "rev-vdW-DF2 force constants of a molecule by finite differences in VASP, 2 runs (32 atoms): 1,196 to 3,219 s each on 16 vCPUs (AMD EPYC).", "single points on a molecule, up to r²SCAN+rVV10, in VASP (32 atoms): 236 s on 16 vCPUs (AMD EPYC).", "single points on a molecule, up to PBE0, in VASP (32 atoms): 258 s on 16 vCPUs (AMD EPYC)."]}